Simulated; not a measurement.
{"formula": "Rb3LaSm2S6", "space_group": "C2/m", "property": "relaxed structure and formation energy", "method": {"name": "r²SCAN+rVV10", "program": "our DFT code"}, "notes": ["A learned potential took the relaxation's first steps, and DFT finished it. No distortion of lower symmetry was looked for, except any that an order of spins or orbitals brings, so the crystal may be unstable against one.", "The hull is built from a list of measured and predicted phases of these elements, in the same method. Most of those were relaxed by a learned potential and then loosely by DFT, which in a few left the potential's cell as it was.", "A label such as Rb1 counts that element's sites, in the structure's order.", "The formation energy is relative to bcc Rb, double hcp La, rhombohedral Sm and orthorhombic S₈.", "Our list of phases has no other structure of this formula, so none was compared.", "Sm is calculated as trivalent, with its 4f electrons held in the core, so their moment and levels are left out. Its PAW file is pslibrary's, regenerated with an added f projector that was set by agreement with VASP.", "Holding 4f in the core leaves false steps in formation energy from one lanthanide to the next. The energy above the hull mostly cancels these steps. A frozen 4f shell overstates the lanthanides' contraction. In our r²SCAN tests against measured cells, insulators' volumes were typically 2% too large with Pr or Nd and 1 to 2% too small with Dy to Tm, against 0.5% too large with Y, La or Lu. Sm's empty 4f level may really lie below the conduction band, and narrow the gap.", "The gap in r²SCAN+rVV10 is usually too narrow, unless a real 4f level lies inside it."], "structure": {"cell": {"a": 7.252, "b": 12.56, "c": 7.991, "beta": 107.62}, "sites": [["Rb", "2a", 0, 0, 0], ["Rb", "4g", 0, 0.3343, 0], ["La", "2d", 0, 0.5, 0.5], ["Sm", "4h", 0, 0.1667, 0.5], ["S", "4i", 0.2255, 0, 0.6986], ["S", "8j", 0.2367, 0.3296, 0.6987]], "relaxed_in": "r²SCAN+rVV10", "before_relaxation": {"source": "a calculated one from the Alexandria database", "space_group": "C2/m", "cell": {"a": 7.312, "b": 12.665, "c": 8.082, "beta": 107.55}, "sites": [["Rb", "2a", 0, 0, 0], ["Rb", "4g", 0, 0.3337, 0], ["La", "2d", 0, 0.5, 0.5], ["Sm", "4h", 0, 0.1667, 0.5], ["S", "4i", 0.2253, 0, 0.696], ["S", "8j", 0.2353, 0.33, 0.696]]}}, "values": {"formation_energy_eV_per_atom": -2.165, "energy_above_hull_meV_per_atom": 2, "band_gap_eV": 2.68, "gap_is_direct": false, "least_direct_gap_eV": 2.92, "density_g_per_cm3": 4.25, "volume_Å3_per_atom": 28.91, "magnetic_order_without_4f_moments": "none", "dimensions_of_bonding": 3, "is_polar": false, "nearest_neighbours_Å": {"Sm–S": 2.83, "La–S": 2.9, "Rb–S": 3.3}, "neighbours": {"Rb1": "6 S (2 at 3.30 and 4 at 3.35 Å) [RbS₆ octahedron, angles 77 to 103°]", "Rb2": "6 S (2 at 3.30 and 4 at 3.35 Å) [RbS₆ octahedron, angles 77 to 103°]", "La": "6 S at 2.90 Å [LaS₆ octahedron, angles 85 to 95°]", "Sm": "6 S at 2.83 Å [SmS₆ octahedron, angles 85 to 94°]", "S1": "2 Sm at 2.83 Å, 1 La at 2.90 Å and 3 Rb (1 at 3.30 and 2 at 3.35 Å)", "S2": "2 Sm at 2.83 Å, 1 La at 2.90 Å and 3 Rb (1 at 3.30 and 2 at 3.35 Å)"}, "lowest_mixture_of_other_formulas": [{"formula": "RbSmS2", "space_group": "R-3m", "share_of_atoms": 0.667, "formation_energy_eV_per_atom": -2.156, "structure_is_from": "the Materials Project"}, {"formula": "RbLaS2", "space_group": "R-3m", "share_of_atoms": 0.333, "formation_energy_eV_per_atom": -2.191, "structure_is_from": "the Materials Project"}], "energy_above_that_mixture_meV_per_atom": 2}, "notes_on_the_results": {"notes": ["Through its 6 S, La shares edges with 6 Sm. Through its 6 S, Sm shares edges with 3 La and 3 Sm. That count leaves out Rb.", "No moments survive from a start with parallel spins.", "The band gap is indirect, from Γ to the zone-boundary point k = (0, 1, 0). The least direct gap lies at a point near k = (0.51, 0.34, −0.45). Here k is in the reciprocal axes of the conventional cell."], "on_the_method": {"known_error": "On compounds with a large volume per atom in our tests, it missed measured formation enthalpies by 0.06 eV per atom and volumes by 1.7% on average. Its competing phases and elements may have used any of our builds. Put on one zero, their energies agreed within 0.13 meV per atom in nine of ten, but about one magnetic run in fifty ended in another state."}}, "run_times": {"relaxation_and_ground_state": ["The learned potential PET-OMat, first guess at the structure, which DFT may not use (12 atoms): 5 s on 4 vCPUs (AMD EPYC).", "Our DFT code, r²SCAN+rVV10 single point (12 atoms, 30 k-points, spin-polarised): 36 s on 4 vCPUs (Intel Xeon).", "Our DFT code, r²SCAN+rVV10 single point (12 atoms, 108 k-points): 8 s on 16 vCPUs (Intel Xeon).", "Our DFT code, r²SCAN+rVV10 relaxation (12 atoms, 30 k-points, 4 steps): 4 s on 16 vCPUs (AMD EPYC).", "Our DFT code, r²SCAN+rVV10 single point with band energies, 3 runs (12 atoms, 30 k-points): from 8 s (bands at 45 k-points) to 18 s (bands at 69 k-points) on 16 vCPUs (Intel Xeon), summing to 37 s.", "Together these used 16 vCPU-minutes."]}}